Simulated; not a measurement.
{"material": "P4₂/n Hf₃Ge(110) on Pm-3m HfRu(110)", "family": "joints between two conductors", "design": {"substrate": "HfRu", "film": "Hf3Ge", "fit": 1}, "method": "One abrupt interface between two stoichiometric slabs in vacuum, at 0 K, with the film strained to the substrate. Indices are on the axes of each space group's standard setting. Each crystal was relaxed beforehand in r²SCAN+rVV10 in VASP. The learned potential PET-MAD ranked its faces and endings, and with D3 chose the arrangement, and but for magnetic metals and some other magnets set the film's thinning and inner displacements and each slab's far face, which DFT holds as they are. r²SCAN+rVV10 in our DFT code (PAW, 480 eV, dipole correction) relaxed up to 6 Å on each side of the interface, and the same atoms of each slab alone, for up to three pairs of endings. The values are those of the pair with the highest work of separation less the cost of its two cuts, which is the potential's less what the bare slabs gain in DFT.", "check_against_measurements": {"summary": "The works were compared with published values for 30 pairs. The 6 pairs of solid elements, whose values rest on estimated surface energies, were 0.27 J/m² off (root mean square), but the 24 of a metal on a carbide, nitride or boride, mostly measured as liquid drops and then raised by 28% (the median by which the solid metals' calculated surface energies exceed their liquids' measured surface tensions), were 1.3 J/m² too high on average, and their differences hardly beat predicting none (1.15 against 1.26 J/m²). The work functions of 41 faces, nearly all of elements, were 0.31 eV off, and 0.11 eV too low on average. Works between other compounds, and the distance, are unchecked. About a fifth of the library was added after this comparison: most of its magnets, ordered alloys and semimetals, every crystal of over 24 atoms, and those with Pr, Nd or a noble gas.", "properties": {"work of separation": {"bar": "missed, with an error in a change of 1.18 J/m², against a bar of 0.45 and 1.44 for predicting no change", "least_change_taken_as_resolved": "1.45 J/m²"}, "contact potential": {"bar": "missed, with an error in a change of 0.41 eV, against a bar of 0.30 and 0.82 for predicting no change", "least_change_taken_as_resolved": "0.45 eV"}}}, "warnings": ["Only those faces of Hf₃Ge that have small cells were tried, so it may have one of lower energy.", "Nothing tests how far the two crystals would react in time, or whether this interface could be grown. Other faces, endings or oxygen contents can give very different values."], "substrate": {"formula": "HfRu", "space_group": "Pm-3m", "lattice_lengths_A": [3.219, 3.219, 3.219], "face": "(110)", "cells_in_the_ending": 1, "outer_planes_before_relaxing": "HfRu, HfRu at 2.3 Å", "on_the_relaxed_bare_face": "each element's outermost atom lies at a depth of 0.0 Å for Hf and 0.2 Å for Ru", "bare_work_function_eV": 4.47}, "film": {"formula": "Hf3Ge", "space_group": "P4_2/n", "lattice_lengths_A": [10.888, 10.888, 5.394], "face": "(110)", "cells_in_the_ending": 1, "outer_planes_before_relaxing": "Hf₄, Hf₄ at 0.5 Å, Hf₂ at 1.7 Å, Ge₂ at 2.2 Å", "on_the_relaxed_bare_face": "each element's outermost atom lies at a depth of 0.0 Å for Hf and 2.2 Å for Ge", "note": "The lattice lengths are the unstrained crystal's, and the bare levels the strained film's.", "bare_work_function_eV": 3.93}, "fit": "1 cell of Hf₃Ge(110) on 6 of HfRu(110), with [001] along [1-11], in 87.9 Å² and 136 atoms; the film is strained by +3.4% and +2.4% in the plane and −1.7% along its normal", "values": {"work_of_separation_J_per_m2": 4.12, "shortest_distance_across_A": 2.5, "contact_potential_eV": -0.54}, "standard_errors": {"work_of_separation_J_per_m2": 0.12, "contact_potential_eV": 0.14, "shortest_distance_across_A": 0.04}, "definitions": {"work_of_separation_J_per_m2": "The energy to part the interface into two relaxed slabs, with the film still strained.", "shortest_distance_across_A": "The shortest distance between an atom of the substrate and one of the film.", "contact_potential_eV": "The film's work function less the substrate's, on the bare faces that join.", "standard_errors": "Rough allowances for tied endings, a field in a slab, charge in r²SCAN's bands or a semimetal's gap on the k-mesh. They aren't statistical, and leave out the method's own error."}, "search": ["the learned potential PET-MAD, with D3's dispersion, relaxed 30 placings of 3 pairs of endings, and has a work of separation of 4.35 J/m² for this one", "HfRu ends, before relaxing and in one cell of its face, in HfRu, HfRu at 2.3 Å", "Hf₃Ge ends, before relaxing and in one cell of its face, in Hf₄, Hf₄ at 0.5 Å, Hf₂ at 1.7 Å, Ge₂ at 2.2 Å"], "other_endings": ["in the same DFT with Hf₃Ge ending in Hf₄, Hf₂Ge₂ at 0.5 Å, Ge₂ at 1.1 Å, Hf₂ at 1.6 Å, which ranks 0.11 J/m² behind: contact potential −0.81 eV and work of separation 3.89 J/m², with a bare work function of 3.66 eV for Hf₃Ge and Hf–Ru nearest across (its joined cell's furthest atom, of Hf, moved 0.62 Å)", "in the same DFT with Hf₃Ge ending in Hf₂, Ge₂ at 0.5 Å, Hf₂Ge₂ at 1.1 Å, Hf₄ at 1.6 Å, which ranks 0.41 J/m² behind: contact potential −0.71 eV and work of separation 3.72 J/m², with a bare work function of 3.77 eV for Hf₃Ge and Ge–Ru nearest across (its joined cell's furthest atom, of Hf, moved 0.93 Å)", "another pair of endings ties with the first, in this ranking or in the potential's alone, so its values could have come first"], "bonding": "shortest distance across 2.50 Å (Hf–Ru, the film's atom first); contacts within 1.17 times their covalent radii and 0.7 Å of both atoms' shortest: Hf–Ru 17.1 per nm² at 2.50–3.53 Å, Hf–Hf 14.8 per nm² at 2.77–3.44 Å", "structure": {"cell_A": [[3.219, 4.553, 0.0], [-12.878, 9.106, 0.0], [0.0, 0.0, 40.32]], "symbols": "Hf Ru Hf Ru Hf Ru Hf Ru Hf Ru Hf Ru Hf Ru Hf Ru Hf Ru Hf Ru Hf Ru Hf Ru Hf Ru Hf Ru Hf Ru Hf Ru Hf Ru Hf Ru Hf Ru Hf Ru Hf Ru Hf Ru Hf Ru Hf Ru Hf Ru Hf Ru Hf Ru Hf Ru Hf Ru Hf Ru Hf Ru Hf Ru Hf Ru Hf Ru Hf Ru Hf Ru Hf Hf Ge Ge Hf Hf Ge Ge Hf Hf Hf Hf Hf Hf Hf Hf Ge Ge Hf Hf Ge Ge Hf Hf Hf Hf Hf Hf Hf Hf Hf Hf Hf Hf Ge Ge Hf Hf Ge Ge Hf Hf Hf Hf Hf Hf Hf Hf Ge Ge Hf Hf Ge Ge Hf Hf Hf Hf Hf Hf Hf Hf Hf Hf", "substrate_atoms": 72, "positions_from_the_learned_potential_A": [[-9.65, 11.38, 6.57], [-8.04, 9.1, 6.79], [-9.65, 9.1, 8.86], [-8.05, 11.38, 8.91], [-9.66, 11.38, 11.2], [-8.05, 9.11, 11.2], [-9.67, 9.11, 13.45], [-8.06, 11.38, 13.46], [-9.7, 11.4, 15.76], [-8.05, 9.09, 15.69], [-9.67, 9.02, 17.92], [-8.15, 11.32, 17.86], [-6.43, 6.83, 6.57], [-4.82, 4.55, 6.79], [-6.44, 4.55, 8.86], [-4.83, 6.83, 8.91], [-6.44, 6.83, 11.2], [-4.83, 4.55, 11.2], [-6.43, 4.56, 13.46], [-4.82, 6.84, 13.49], [-6.41, 6.87, 15.77], [-4.81, 4.6, 15.79], [-6.39, 4.78, 18.09], [-4.73, 7.01, 18.18], [-9.65, 6.83, 6.57], [-4.82, 9.1, 6.79], [-6.44, 9.1, 8.86], [-8.05, 6.83, 8.91], [-6.44, 11.38, 11.2], [-4.83, 9.11, 11.2], [-6.44, 9.1, 13.44], [-8.04, 6.83, 13.46], [-6.43, 11.37, 15.69], [-4.8, 9.14, 15.74], [-6.39, 9.15, 17.97], [-8.09, 6.89, 18.03], [-3.21, 6.83, 6.57], [-1.6, 4.55, 6.79], [-3.22, 4.55, 8.86], [-1.61, 6.83, 8.91], [-3.22, 6.83, 11.2], [-1.61, 4.55, 11.2], [-3.21, 4.57, 13.48], [-1.61, 6.85, 13.49], [-3.21, 6.89, 15.82], [-1.62, 4.55, 15.75], [-3.29, 4.61, 18.02], [-1.54, 6.82, 17.98], [0.01, 2.28, 6.57], [-11.26, 9.1, 6.79], [-12.87, 9.1, 8.86], [-11.27, 11.38, 8.91], [-0.0, 2.28, 11.2], [-11.27, 9.11, 11.2], [3.21, 4.55, 13.47], [1.59, 2.27, 13.48], [-0.02, 2.21, 15.81], [-11.3, 9.09, 15.74], [-9.68, 13.6, 18.37], [-11.28, 11.31, 18.02], [-3.21, 2.28, 6.57], [1.62, 4.55, 6.79], [0.0, 4.55, 8.86], [-1.61, 2.27, 8.91], [-3.22, 2.28, 11.2], [1.61, 4.55, 11.2], [-0.0, 4.54, 13.48], [-1.62, 2.27, 13.48], [0.0, 6.82, 15.78], [1.6, 4.54, 15.78], [-0.01, 4.49, 17.99], [-1.6, 2.26, 18.06], [-5.41, 6.56, 33.75], [2.75, 4.43, 33.75], [-8.12, 6.78, 33.56], [-1.58, 2.36, 33.56], [-6.8, 9.31, 32.97], [-0.31, 4.83, 32.98], [-2.71, 6.34, 33.0], [-9.03, 11.07, 33.0], [-3.79, 3.76, 32.6], [-10.18, 8.39, 32.6], [-3.72, 8.87, 32.37], [1.13, 2.07, 32.38], [-4.86, 6.33, 30.85], [-9.73, 13.11, 30.86], [-7.92, 6.97, 30.79], [-1.69, 2.12, 30.79], [-5.82, 8.94, 30.43], [0.37, 4.03, 30.43], [-1.71, 5.95, 30.42], [-8.31, 10.26, 30.41], [-3.62, 3.93, 29.85], [-10.27, 8.18, 29.84], [-3.24, 8.73, 29.31], [-11.44, 10.78, 29.31], [-6.05, 10.59, 28.14], [-1.26, 3.71, 28.14], [-6.22, 7.46, 28.06], [1.63, 4.9, 28.06], [-8.79, 12.28, 27.71], [-3.77, 5.72, 27.71], [-8.97, 9.15, 27.63], [-0.88, 6.93, 27.63], [1.09, 1.89, 26.42], [-3.57, 8.96, 26.42], [-1.75, 2.13, 25.94], [-7.95, 7.01, 25.94], [-0.44, 4.67, 25.38], [-6.69, 9.49, 25.39], [-9.21, 10.8, 25.33], [-2.51, 6.6, 25.33], [-10.32, 8.2, 25.0], [-3.66, 3.95, 25.01], [2.71, 4.29, 24.92], [-5.27, 6.62, 24.91], [-11.24, 10.95, 23.26], [-3.28, 8.54, 23.26], [-1.46, 2.39, 23.17], [-8.12, 6.64, 23.2], [0.56, 4.39, 22.73], [-6.04, 8.47, 22.86], [-8.06, 10.56, 22.83], [-1.92, 5.74, 22.92], [-9.98, 8.56, 22.3], [-3.86, 3.63, 22.29], [-9.63, 13.32, 21.82], [-5.12, 6.11, 21.37], [0.47, 6.16, 20.42], [-7.67, 8.27, 20.5], [0.24, 2.55, 20.48], [-4.75, 9.48, 20.66], [-2.48, 7.41, 20.32], [-9.93, 10.58, 20.4], [-1.98, 4.42, 20.5], [-7.07, 11.45, 20.12]], "relaxed_positions_A": [[-9.65, 11.38, 6.57], [-8.04, 9.1, 6.79], [-9.65, 9.1, 8.86], [-8.05, 11.38, 8.91], [-9.66, 11.38, 11.2], [-8.05, 9.11, 11.2], [-9.67, 9.11, 13.45], [-8.06, 11.38, 13.45], [-9.7, 11.41, 15.76], [-8.05, 9.1, 15.7], [-9.69, 9.03, 17.93], [-8.16, 11.33, 17.89], [-6.43, 6.83, 6.57], [-4.82, 4.55, 6.79], [-6.44, 4.55, 8.86], [-4.83, 6.83, 8.91], [-6.44, 6.83, 11.2], [-4.83, 4.55, 11.2], [-6.43, 4.56, 13.46], [-4.82, 6.84, 13.48], [-6.42, 6.87, 15.76], [-4.81, 4.59, 15.76], [-6.38, 4.74, 18.06], [-4.71, 7.01, 18.2], [-9.65, 6.83, 6.57], [-4.82, 9.1, 6.79], [-6.44, 9.1, 8.86], [-8.05, 6.83, 8.91], [-6.44, 11.38, 11.2], [-4.83, 9.11, 11.2], [-6.44, 9.1, 13.45], [-8.04, 6.83, 13.46], [-6.44, 11.38, 15.7], [-4.8, 9.13, 15.73], [-6.38, 9.13, 17.97], [-8.09, 6.88, 18.03], [-3.21, 6.83, 6.57], [-1.6, 4.55, 6.79], [-3.22, 4.55, 8.86], [-1.61, 6.83, 8.91], [-3.22, 6.83, 11.2], [-1.61, 4.55, 11.2], [-3.21, 4.56, 13.47], [-1.61, 6.84, 13.47], [-3.21, 6.88, 15.8], [-1.62, 4.54, 15.72], [-3.29, 4.58, 17.96], [-1.54, 6.8, 17.97], [0.01, 2.28, 6.57], [-11.26, 9.1, 6.79], [-12.87, 9.1, 8.86], [-11.27, 11.38, 8.91], [0.0, 2.28, 11.2], [-11.27, 9.11, 11.2], [3.21, 4.55, 13.47], [1.6, 2.27, 13.47], [-0.02, 2.21, 15.79], [-11.29, 9.08, 15.72], [-9.71, 13.64, 18.37], [-11.29, 11.32, 18.03], [-3.21, 2.28, 6.57], [1.62, 4.55, 6.79], [0.0, 4.55, 8.86], [-1.61, 2.27, 8.91], [-3.22, 2.28, 11.2], [1.61, 4.55, 11.2], [-0.0, 4.54, 13.47], [-1.61, 2.27, 13.46], [0.0, 6.81, 15.75], [1.6, 4.53, 15.75], [-0.02, 4.48, 17.97], [-1.62, 2.25, 18.03], [-5.39, 6.55, 33.76], [2.77, 4.42, 33.76], [-8.1, 6.78, 33.57], [-1.56, 2.35, 33.57], [-6.78, 9.3, 32.99], [-0.29, 4.82, 32.99], [-2.68, 6.33, 33.02], [-9.0, 11.06, 33.01], [-3.76, 3.75, 32.61], [-10.15, 8.38, 32.61], [-3.7, 8.86, 32.39], [1.15, 2.06, 32.39], [-4.84, 6.33, 30.86], [-9.71, 13.1, 30.87], [-7.89, 6.96, 30.8], [-1.67, 2.11, 30.8], [-5.8, 8.93, 30.44], [0.4, 4.03, 30.44], [-1.69, 5.94, 30.43], [-8.29, 10.25, 30.42], [-3.59, 3.92, 29.86], [-10.25, 8.17, 29.86], [-3.22, 8.72, 29.32], [-11.41, 10.77, 29.33], [-6.03, 10.58, 28.15], [-1.24, 3.7, 28.15], [-6.2, 7.45, 28.07], [1.65, 4.89, 28.07], [-8.77, 12.27, 27.72], [-3.75, 5.72, 27.72], [-8.95, 9.14, 27.64], [-0.86, 6.92, 27.64], [1.11, 1.88, 26.43], [-3.54, 8.95, 26.43], [-1.72, 2.12, 25.96], [-7.93, 7.0, 25.95], [-0.42, 4.66, 25.4], [-6.67, 9.48, 25.4], [-9.19, 10.79, 25.34], [-2.49, 6.6, 25.34], [-10.29, 8.21, 25.03], [-3.64, 3.94, 25.03], [2.75, 4.29, 24.93], [-5.26, 6.62, 24.91], [-11.24, 10.94, 23.3], [-3.27, 8.52, 23.3], [-1.47, 2.37, 23.16], [-8.08, 6.68, 23.19], [0.6, 4.36, 22.77], [-6.0, 8.51, 22.87], [-8.06, 10.56, 22.83], [-1.92, 5.71, 22.88], [-9.99, 8.56, 22.33], [-3.86, 3.6, 22.28], [-9.62, 13.32, 21.79], [-5.1, 6.14, 21.51], [0.47, 6.1, 20.41], [-7.68, 8.33, 20.5], [0.24, 2.56, 20.49], [-4.71, 9.55, 20.64], [-2.53, 7.4, 20.31], [-9.94, 10.56, 20.43], [-2.02, 4.41, 20.42], [-7.02, 11.43, 20.12]], "largest_force_eV_per_A": 0.035}, "run_times": ["structure search with the learned potential PET-MAD and D3 (136 atoms): 245 s on 16 vCPUs (AMD EPYC).", "r²SCAN+rVV10 relaxation of a slab in our DFT code, 7 runs (64 to 136 atoms): 266 to 2,042 s each on 16 vCPUs (AMD EPYC, Intel Xeon).", "r²SCAN+rVV10 single point of a slab in our DFT code, 7 runs (64 to 136 atoms): 138 to 935 s each on 16 vCPUs (AMD EPYC, Intel Xeon)."]}